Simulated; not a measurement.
{"formula": "NiZnSb2", "space_group": "P-3m1", "property": "Bader charges", "method": {"name": "r²SCAN, with Bader's analysis of the density", "program": "our DFT code", "known_error": "In our tests on over 100 crystals, our DFT code's and VASP's mean charges of an element differed by 0.01 e in the median, and by about 0.3 e at most, in perchlorates, where our DFT code's match a calculation with all the electrons."}, "notes": ["A Bader charge is not an oxidation state: in a salt it's usually smaller, and in an alloy it also counts how the atoms share the space.", "Our own script averages the atoms' charges, and gives any maximum of the density on a bond between two like atoms of a non-metal or metalloid to those atoms.", "Electrons between the atoms, as in an electride, count as an atom's unless the density has a maximum there.", "The values leave out spin–orbit coupling."], "structure": {"cell": {"a": 4.221, "c": 5.098}, "sites": [["Ni", "1a", 0, 0, 0], ["Zn", "1b", 0, 0, 0.5], ["Sb", "2d", "1/3", "2/3", 0.2094]], "relaxed_in": "r²SCAN", "starting_structure": "a calculated one, made by putting other elements into a structure from the Materials Project or the Crystallography Open Database and relaxing it with the learned potential PET-OMat"}, "values": {"mean_charges_e": {"Ni": -0.25, "Zn": 0.29, "Sb": -0.02}, "mean_basin_volumes_Å3": {"Ni": 13.5, "Zn": 14.5, "Sb": 25.3}}, "ground_state": {"method": "r²SCAN", "program": "our DFT code", "energy_above_hull_meV_per_atom": 67, "magnetic_order": "none"}, "run_times": {"this_property": ["Our DFT code, r²SCAN single point with Bader charges (4 atoms, 3,159 k-points): 25 s on 4 vCPUs (AMD EPYC)."]}}